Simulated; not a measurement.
{"formula": "K3NaBe2F8", "space_group": "P-3m1", "property": "band gap", "method": {"name": "HSE06, without phonons or spin–orbit coupling, but for the values that name the coupling", "program": "dft"}, "values": {"band_gap_eV": 9.27, "gap_type": "indirect", "valence_top_at": "K", "conduction_bottom_at": "Γ", "least_direct_gap_eV": 9.34, "least_direct_gap_at": "Γ", "band_gap_with_spin_orbit_eV": 9.27}, "structure": {"cell": {"a": 5.572, "c": 7.141}, "sites": [["K", "1a", 0, 0, 0], ["K", "2d", "1/3", "2/3", 0.3356], ["Na", "1b", 0, 0, 0.5], ["Be", "2d", "1/3", "2/3", 0.7736], ["F", "2d", "1/3", "2/3", 0.9848], ["F", "6i", 0.1831, 0.8169, 0.6903]], "relaxed_in": "r²SCAN", "starting_structure": "a calculated one from the Materials Project"}, "ground_state": {"method": "r²SCAN", "program": "dft", "energy_above_hull_meV_per_atom": 0, "band_gap_eV": 7.94, "magnetic_order": "none"}, "notes_on_the_results": {"notes": ["Spin–orbit coupling doesn't change the gap in r²SCAN on this structure, and so is taken not to change HSE06's."], "on_the_method": {"known_error": "In our tests on 19 halides to which it gave over 6 eV, HSE06 was 2 eV narrower than the measured gap on average."}}, "run_times": {"this_property": ["HSE06 single point with band energies (14 atoms, 36 k-points, bands at 3 k-points): 20 s on 16 vCPUs (Intel Xeon).", "r²SCAN+SOC single point with band energies (14 atoms, 4×4×4 k-mesh, with a search for the band edges over many further k-points): 6 s on 16 vCPUs (AMD EPYC).", "Together these used 6.9 vCPU-minutes.", "Of these, the runs added for a study of the band edges with spin–orbit coupling (methods run: r²SCAN+SOC) used 96 vCPU-seconds.", "A calculation may also rest on runs that weren't added for it."]}}